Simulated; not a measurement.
{"material": "amorphous Nb₀.₆Zr₀.₄O₂.₃ on 4H-SiC", "family": "amorphous insulators on GaN and silicon carbide", "design": {"channel": "4H-SiC", "host": "Nb", "guest": "Zr", "share": 0.4, "nitrogen": 0}, "what": "one periodic stack of amorphous Nb₀.₆Zr₀.₄O₂.₃ and 4H-SiC(0001), with two interfaces", "formula": "Nb18Zr12C120H24O81Si120", "method": "Quenched from the melt with the learned potential PET-MAD, and partly relaxed in r²SCAN with the channel's inner planes held. The barriers use this stack's line-up, HSE06 edges for the channel, and dielectric-dependent PBE0 edges for the vibrating glass. The channel is two mirrored halves, whose backs are capped with hydrogen and face each other across a gap.", "check_against_measurements": {"summary": "Barriers for holes were compared with 18 photoemission values from three groups, mostly of simple oxides on GaN. A change of insulator within one group's values was 0.63 eV off, against 1.03 eV for predicting no change, but among the metal oxides alone it was hardly better than predicting no change. Barriers for electrons failed the same check (1.6 eV off, no better than no change), and oxynitrides, the interface's own dipole and the other properties are unchecked.", "properties": {"barrier for holes": {"bar": "missed, with an error in a change of 0.63 eV, where 0.5 was allowed and predicting no change gives 1.03", "least_change_taken_as_resolved": "0.65 eV"}}, "failed": {"barrier for electrons": "an error in a change of 1.63 eV, against a bar of 0.50 and 1.60 for predicting no change"}}, "known_limit": "Against 12 measured cases on GaN and SiC, ten of this method's conduction edges were within about 0.8 eV, as often high as low. MgO's was about 3 eV too low, and that of an oxide of Al and Ti 1.5 eV too high. So a change in the barrier for electrons between insulators was no better than predicting none.", "caveats": ["By our own rule, a cell is partly crystallised if its cations' strongest Bragg peak is over half a perfect crystal's. Glassy ones have 0.15 to 0.4 of it, and some lie between.", "The hybrid's gaps of these glasses can miss those of real films by about 2 eV either way. Silica's is 9.9 eV against a measured 8.9 (Afanas'ev and Stesmans, 2000), and MgO's barriers on GaN are 2.3 eV for holes and 0.1 for electrons, against a measured 1.2 and 2.8 (Supardan and colleagues, 2019)."], "quench_ps": 13.8, "partly_crystallised": false, "strongest_bragg_peak_of_the_cations": 0.358, "barriers_ev": {"electrons": 0.094, "holes": 1.945}, "r2scan_gap_at_one_k_point_ev": 2.249, "largest_force_left_ev_angstrom": 0.063, "structure_from_learned_potential": {"lattice_angstrom": [[9.228, 5.328, 0.0], [-9.228, 5.328, 0.0], [0.0, 0.0, 47.656]], "sites_fractional": [["Si", 0.9978, 0.4998, 0.5739], ["Si", 0.1664, 0.8337, 0.5765], ["Si", 0.9998, 0.0085, 0.5786], ["Si", 0.1655, 0.3366, 0.5744], ["Si", 0.3319, 0.6697, 0.5742], ["Si", 0.3261, 0.1648, 0.5772], ["Si", 0.4962, 0.5062, 0.5769], ["Si", 0.6636, 0.8327, 0.5747], ["Si", 0.4955, 0.9995, 0.5731], ["Si", 0.662, 0.3286, 0.5731], ["Si", 0.8296, 0.6637, 0.575], ["Si", 0.8234, 0.1618, 0.5765], ["C", 0.1645, 0.6681, 0.5617], ["C", 0.3284, 0.0005, 0.5621], ["C", 0.1645, 0.1682, 0.5623], ["C", 0.3319, 0.503, 0.5616], ["C", 0.4985, 0.834, 0.561], ["C", 0.4947, 0.3347, 0.5641], ["C", 0.6649, 0.6662, 0.5621], ["C", 0.8317, 0.0, 0.563], ["C", 0.6626, 0.1644, 0.5605], ["C", 0.8301, 0.4983, 0.5611], ["C", 0.9984, 0.836, 0.5647], ["C", 0.994, 0.3302, 0.5625], ["Si", 0.1665, 0.6673, 0.5222], ["Si", 0.3319, 0.0001, 0.5224], ["Si", 0.1662, 0.1664, 0.5228], ["Si", 0.3335, 0.5005, 0.5222], ["Si", 0.4999, 0.8334, 0.5218], ["Si", 0.4983, 0.3336, 0.523], ["Si", 0.6662, 0.6663, 0.5224], ["Si", 0.8336, 0.0003, 0.523], ["Si", 0.6665, 0.1662, 0.5216], ["Si", 0.8328, 0.4998, 0.5219], ["Si", 0.9999, 0.8345, 0.5234], ["Si", 0.9984, 0.3321, 0.5226], ["C", 0.1667, 0.5, 0.5091], ["C", 0.3333, 0.8333, 0.5091], ["C", 0.1667, 1.0, 0.5091], ["C", 0.3333, 0.3333, 0.5091], ["C", 0.5, 0.6667, 0.5091], ["C", 0.5, 0.1667, 0.5091], ["C", 0.6667, 0.5, 0.5091], ["C", 0.8333, 0.8333, 0.5091], ["C", 0.6667, 1.0, 0.5091], ["C", 0.8333, 0.3333, 0.5091], ["C", 0.0, 0.6667, 0.5091], ["C", 0.0, 0.1667, 0.5091], ["Si", 0.1667, 0.5, 0.4694], ["Si", 0.3333, 0.8333, 0.4694], ["Si", 0.1667, 1.0, 0.4694], ["Si", 0.3333, 0.3333, 0.4694], ["Si", 0.5, 0.6667, 0.4694], ["Si", 0.5, 0.1667, 0.4694], ["Si", 0.6667, 0.5, 0.4694], ["Si", 0.8333, 0.8333, 0.4694], ["Si", 0.6667, 1.0, 0.4694], ["Si", 0.8333, 0.3333, 0.4694], ["Si", 0.0, 0.6667, 0.4694], ["Si", 0.0, 0.1667, 0.4694], ["C", 0.1667, 0.6667, 0.4561], ["C", 0.3333, 0.0, 0.4561], ["C", 0.1667, 0.1667, 0.4561], ["C", 0.3333, 0.5, 0.4561], ["C", 0.5, 0.8333, 0.4561], ["C", 0.5, 0.3333, 0.4561], ["C", 0.6667, 0.6667, 0.4561], ["C", 0.8333, 0.0, 0.4561], ["C", 0.6667, 0.1667, 0.4561], ["C", 0.8333, 0.5, 0.4561], ["C", 0.0, 0.8333, 0.4561], ["C", 0.0, 0.3333, 0.4561], ["Si", 0.1667, 0.6667, 0.4165], ["Si", 0.3333, 0.0, 0.4165], ["Si", 0.1667, 0.1667, 0.4165], ["Si", 0.3333, 0.5, 0.4165], ["Si", 0.5, 0.8333, 0.4165], ["Si", 0.5, 0.3333, 0.4165], ["Si", 0.6667, 0.6667, 0.4165], ["Si", 0.8333, 0.0, 0.4165], ["Si", 0.6667, 0.1667, 0.4165], ["Si", 0.8333, 0.5, 0.4165], ["Si", 0.0, 0.8333, 0.4165], ["Si", 0.0, 0.3333, 0.4165], ["C", 1.0, 0.5, 0.4034], ["C", 0.1667, 0.8333, 0.4034], ["C", 0.0, 0.0, 0.4034], ["C", 0.1667, 0.3333, 0.4034], ["C", 0.3333, 0.6667, 0.4034], ["C", 0.3333, 0.1667, 0.4034], ["C", 0.5, 0.5, 0.4034], ["C", 0.6667, 0.8333, 0.4034], ["C", 0.5, 1.0, 0.4034], ["C", 0.6667, 0.3333, 0.4034], ["C", 0.8333, 0.6667, 0.4034], ["C", 0.8333, 0.1667, 0.4034], ["Si", 1.0, 0.5, 0.3637], ["Si", 0.1667, 0.8333, 0.3637], ["Si", 0.0, 0.0, 0.3637], ["Si", 0.1667, 0.3333, 0.3637], ["Si", 0.3333, 0.6667, 0.3637], ["Si", 0.3333, 0.1667, 0.3637], ["Si", 0.5, 0.5, 0.3637], ["Si", 0.6667, 0.8333, 0.3637], ["Si", 0.5, 1.0, 0.3637], ["Si", 0.6667, 0.3333, 0.3637], ["Si", 0.8333, 0.6667, 0.3637], ["Si", 0.8333, 0.1667, 0.3637], ["C", 0.1667, 0.6667, 0.3505], ["C", 0.3333, 0.0, 0.3505], ["C", 0.1667, 0.1667, 0.3505], ["C", 0.3333, 0.5, 0.3505], ["C", 0.5, 0.8333, 0.3505], ["C", 0.5, 0.3333, 0.3505], ["C", 0.6667, 0.6667, 0.3505], ["C", 0.8333, 0.0, 0.3505], ["C", 0.6667, 0.1667, 0.3505], ["C", 0.8333, 0.5, 0.3505], ["C", 0.0, 0.8333, 0.3505], ["C", 0.0, 0.3333, 0.3505], ["H", 0.1667, 0.6667, 0.328], ["H", 0.3333, 0.0, 0.328], ["H", 0.1667, 0.1667, 0.328], ["H", 0.3333, 0.5, 0.328], ["H", 0.5, 0.8333, 0.328], ["H", 0.5, 0.3333, 0.328], ["H", 0.6667, 0.6667, 0.328], ["H", 0.8333, 0.0, 0.328], ["H", 0.6667, 0.1667, 0.328], ["H", 0.8333, 0.5, 0.328], ["H", 0.0, 0.8333, 0.328], ["H", 0.0, 0.3333, 0.328], ["Si", 0.0041, 0.5113, 0.9976], ["Si", 0.1697, 0.8385, 0.0018], ["Si", 0.9998, 0.0055, 0.9992], ["Si", 0.1704, 0.3332, 0.9977], ["Si", 0.3377, 0.6714, 0.0011], ["Si", 0.3324, 0.167, 0.0002], ["Si", 0.502, 0.5059, 0.0002], ["Si", 0.6693, 0.8373, 0.0003], ["Si", 0.5007, 0.0042, 0.0007], ["Si", 0.6677, 0.3375, 0.0018], ["Si", 0.836, 0.6719, 0.0009], ["Si", 0.8299, 0.1698, 0.9986], ["C", 0.1695, 0.6701, 0.0134], ["C", 0.3355, 0.0036, 0.0141], ["C", 0.1663, 0.1681, 0.0133], ["C", 0.3337, 0.5012, 0.0128], ["C", 0.5034, 0.8382, 0.0136], ["C", 0.4998, 0.3371, 0.013], ["C", 0.6685, 0.6704, 0.0137], ["C", 0.8341, 0.0053, 0.0127], ["C", 0.6677, 0.1708, 0.0138], ["C", 0.8362, 0.5044, 0.0132], ["C", 0.0009, 0.8388, 0.0132], ["C", 0.0017, 0.3384, 0.0099], ["Si", 0.1668, 0.6666, 0.0528], ["Si", 0.3337, 0.0007, 0.0532], ["Si", 0.1662, 0.1668, 0.0526], ["Si", 0.333, 0.4995, 0.0526], ["Si", 0.5007, 0.8343, 0.053], ["Si", 0.4996, 0.334, 0.0528], ["Si", 0.6669, 0.6673, 0.053], ["Si", 0.8337, 0.0012, 0.0525], ["Si", 0.6672, 0.1672, 0.0531], ["Si", 0.8344, 0.5007, 0.0528], ["Si", 1.0, 0.8348, 0.0529], ["Si", 0.0004, 0.3344, 0.0514], ["C", 0.1667, 0.5, 0.0659], ["C", 0.3333, 0.8333, 0.0659], ["C", 0.1667, 1.0, 0.0659], ["C", 0.3333, 0.3333, 0.0659], ["C", 0.5, 0.6667, 0.0659], ["C", 0.5, 0.1667, 0.0659], ["C", 0.6667, 0.5, 0.0659], ["C", 0.8333, 0.8333, 0.0659], ["C", 0.6667, 1.0, 0.0659], ["C", 0.8333, 0.3333, 0.0659], ["C", 0.0, 0.6667, 0.0659], ["C", 0.0, 0.1667, 0.0659], ["Si", 0.1667, 0.5, 0.1057], ["Si", 0.3333, 0.8333, 0.1057], ["Si", 0.1667, 1.0, 0.1057], ["Si", 0.3333, 0.3333, 0.1057], ["Si", 0.5, 0.6667, 0.1057], ["Si", 0.5, 0.1667, 0.1057], ["Si", 0.6667, 0.5, 0.1057], ["Si", 0.8333, 0.8333, 0.1057], ["Si", 0.6667, 1.0, 0.1057], ["Si", 0.8333, 0.3333, 0.1057], ["Si", 0.0, 0.6667, 0.1057], ["Si", 0.0, 0.1667, 0.1057], ["C", 0.1667, 0.6667, 0.1189], ["C", 0.3333, 0.0, 0.1189], ["C", 0.1667, 0.1667, 0.1189], ["C", 0.3333, 0.5, 0.1189], ["C", 0.5, 0.8333, 0.1189], ["C", 0.5, 0.3333, 0.1189], ["C", 0.6667, 0.6667, 0.1189], ["C", 0.8333, 0.0, 0.1189], ["C", 0.6667, 0.1667, 0.1189], ["C", 0.8333, 0.5, 0.1189], ["C", 0.0, 0.8333, 0.1189], ["C", 0.0, 0.3333, 0.1189], ["Si", 0.1667, 0.6667, 0.1585], ["Si", 0.3333, 0.0, 0.1585], ["Si", 0.1667, 0.1667, 0.1585], ["Si", 0.3333, 0.5, 0.1585], ["Si", 0.5, 0.8333, 0.1585], ["Si", 0.5, 0.3333, 0.1585], ["Si", 0.6667, 0.6667, 0.1585], ["Si", 0.8333, 0.0, 0.1585], ["Si", 0.6667, 0.1667, 0.1585], ["Si", 0.8333, 0.5, 0.1585], ["Si", 0.0, 0.8333, 0.1585], ["Si", 0.0, 0.3333, 0.1585], ["C", 1.0, 0.5, 0.1716], ["C", 0.1667, 0.8333, 0.1716], ["C", 0.0, 0.0, 0.1716], ["C", 0.1667, 0.3333, 0.1716], ["C", 0.3333, 0.6667, 0.1716], ["C", 0.3333, 0.1667, 0.1716], ["C", 0.5, 0.5, 0.1716], ["C", 0.6667, 0.8333, 0.1716], ["C", 0.5, 1.0, 0.1716], ["C", 0.6667, 0.3333, 0.1716], ["C", 0.8333, 0.6667, 0.1716], ["C", 0.8333, 0.1667, 0.1716], ["Si", 1.0, 0.5, 0.2113], ["Si", 0.1667, 0.8333, 0.2113], ["Si", 0.0, 0.0, 0.2113], ["Si", 0.1667, 0.3333, 0.2113], ["Si", 0.3333, 0.6667, 0.2113], ["Si", 0.3333, 0.1667, 0.2113], ["Si", 0.5, 0.5, 0.2113], ["Si", 0.6667, 0.8333, 0.2113], ["Si", 0.5, 1.0, 0.2113], ["Si", 0.6667, 0.3333, 0.2113], ["Si", 0.8333, 0.6667, 0.2113], ["Si", 0.8333, 0.1667, 0.2113], ["C", 0.1667, 0.6667, 0.2246], ["C", 0.3333, 0.0, 0.2246], ["C", 0.1667, 0.1667, 0.2246], ["C", 0.3333, 0.5, 0.2246], ["C", 0.5, 0.8333, 0.2246], ["C", 0.5, 0.3333, 0.2246], ["C", 0.6667, 0.6667, 0.2246], ["C", 0.8333, 0.0, 0.2246], ["C", 0.6667, 0.1667, 0.2246], ["C", 0.8333, 0.5, 0.2246], ["C", 0.0, 0.8333, 0.2246], ["C", 0.0, 0.3333, 0.2246], ["H", 0.1667, 0.6667, 0.247], ["H", 0.3333, 0.0, 0.247], ["H", 0.1667, 0.1667, 0.247], ["H", 0.3333, 0.5, 0.247], ["H", 0.5, 0.8333, 0.247], ["H", 0.5, 0.3333, 0.247], ["H", 0.6667, 0.6667, 0.247], ["H", 0.8333, 0.0, 0.247], ["H", 0.6667, 0.1667, 0.247], ["H", 0.8333, 0.5, 0.247], ["H", 0.0, 0.8333, 0.247], ["H", 0.0, 0.3333, 0.247], ["O", 0.1843, 0.3175, 0.964], ["O", 0.3937, 0.8346, 0.8766], ["O", 0.6693, 0.3151, 0.6076], ["O", 0.1861, 0.8065, 0.6664], ["Zr", 0.6832, 0.5138, 0.9402], ["O", 0.4926, 0.5359, 0.6111], ["O", 0.0947, 0.5253, 0.6971], ["O", 0.6637, 0.4598, 0.6559], ["Nb", 0.0486, 0.7151, 0.9381], ["Zr", 0.1208, 0.2181, 0.6405], ["Zr", 0.697, 0.7483, 0.88], ["O", 0.3515, 0.2061, 0.723], ["O", 0.4003, 0.6558, 0.7726], ["Nb", 0.8019, 0.5797, 0.777], ["Nb", 0.7998, 0.4735, 0.6308], ["O", 0.6937, 0.9257, 0.8624], ["O", 0.8676, 0.2391, 0.7172], ["O", 0.5857, 0.9062, 0.6524], ["O", 0.9316, 0.4089, 0.8953], ["O", 0.2207, 0.7688, 0.7968], ["O", 0.9593, 0.5481, 0.6563], ["O", 0.674, 0.8352, 0.9658], ["O", 0.9283, 0.6985, 0.8049], ["O", 0.1668, 0.0828, 0.6688], ["Nb", 0.2428, 0.4581, 0.6889], ["O", 0.1811, 0.3993, 0.8767], ["O", 0.8679, 0.6127, 0.9159], ["O", 0.9173, 0.6327, 0.746], ["O", 0.9973, 0.51, 0.6082], ["O", 0.166, 0.8358, 0.968], ["O", 0.6652, 0.3401, 0.9669], ["O", 0.588, 0.3977, 0.8641], ["Nb", 0.5914, 0.9978, 0.8805], ["O", 0.1716, 0.3477, 0.6083], ["O", 0.609, 0.1558, 0.8624], ["O", 0.1347, 0.4227, 0.7554], ["O", 0.7905, 0.1413, 0.6103], ["O", 0.5182, 0.5258, 0.9654], ["O", 0.4829, 0.6301, 0.8617], ["Nb", 0.2136, 0.6251, 0.7697], ["O", 0.6093, 0.5432, 0.7215], ["O", 0.0463, 0.5035, 0.7973], ["Nb", 0.9941, 0.2356, 0.7463], ["Nb", 0.4701, 0.2353, 0.8852], ["O", 0.7476, 0.119, 0.9094], ["O", 0.1612, 0.703, 0.9113], ["O", 0.6536, 0.3443, 0.9135], ["O", 0.4904, 0.001, 0.6072], ["O", 0.7474, 0.393, 0.7908], ["O", 0.3343, 0.6801, 0.6086], ["O", 0.8388, 0.6695, 0.9663], ["O", 0.6461, 0.83, 0.7361], ["O", 0.324, 0.1588, 0.9663], ["O", 0.304, 0.3721, 0.6627], ["Nb", 0.4851, 0.6774, 0.9385], ["O", 0.9077, 0.4926, 0.8418], ["O", 0.3571, 0.2712, 0.911], ["O", 0.6481, 0.6162, 0.7747], ["Nb", 0.175, 0.1041, 0.7132], ["O", 0.0118, 0.039, 0.6124], ["Nb", 0.3133, 0.609, 0.8729], ["Zr", 0.8748, 0.3285, 0.8113], ["O", 0.8034, 0.1576, 0.964], ["O", 0.0104, 0.5478, 0.9637], ["O", 0.3804, 0.568, 0.7156], ["O", 0.9104, 0.2334, 0.8478], ["O", 0.4635, 0.0639, 0.9094], ["O", 0.3141, 0.0909, 0.8662], ["Zr", 0.2705, 0.0043, 0.6445], ["O", 0.6461, 0.8174, 0.6087], ["O", 0.8432, 0.8744, 0.9082], ["O", 0.1988, 0.7095, 0.7384], ["O", 0.1372, 0.2801, 0.7095], ["O", 0.0319, 0.3158, 0.6624], ["Zr", 0.8209, 0.994, 0.9348], ["O", 0.6046, 0.6617, 0.6659], ["O", 0.8079, 0.6726, 0.8636], ["O", 0.3214, 0.6286, 0.6584], ["Nb", 0.5375, 0.6529, 0.745], ["O", 0.0149, 0.1671, 0.9146], ["Zr", 0.1667, 0.6582, 0.638], ["O", 0.5985, 0.6054, 0.9152], ["Nb", 0.8993, 0.3635, 0.6865], ["O", 0.3351, 0.5936, 0.9143], ["O", 0.2068, 0.616, 0.8434], ["O", 0.8861, 0.7432, 0.6912], ["Nb", 0.6243, 0.0781, 0.6378], ["O", 0.1113, 0.8006, 0.8557], ["Nb", 0.5088, 0.6895, 0.6363], ["Zr", 0.05, 0.7065, 0.7085], ["O", 0.9927, 0.0155, 0.9643], ["O", 0.045, 0.0925, 0.7461], ["Nb", 0.7092, 0.5843, 0.6887], ["O", 0.818, 0.6332, 0.6095], ["O", 0.1368, 0.9124, 0.718], ["O", 0.308, 0.1482, 0.6116], ["O", 0.4693, 0.0893, 0.6568], ["Nb", 0.985, 0.2815, 0.8841], ["Zr", 0.801, 0.4929, 0.8764], ["Zr", 0.6325, 0.1681, 0.9395], ["O", 0.3614, 0.6794, 0.9672], ["Nb", 0.0792, 0.6809, 0.825], ["O", 0.1299, 0.9272, 0.9203], ["Zr", 0.24, 0.903, 0.8883], ["Zr", 0.1871, 0.1649, 0.9379], ["O", 0.5062, 0.0182, 0.9667], ["O", 0.5859, 0.8531, 0.9178], ["O", 0.8176, 0.4727, 0.701], ["O", 0.8883, 0.207, 0.7801], ["O", 0.1787, 0.8307, 0.6117], ["O", 0.7607, 0.2692, 0.657]]}, "structure_after_r2scan": {"lattice_angstrom": [[9.228, 5.328, 0.0], [-9.228, 5.328, 0.0], [0.0, 0.0, 47.656]], "sites_fractional": [["Si", 0.0004, 0.4983, 0.573], ["Si", 0.1677, 0.8311, 0.576], ["Si", 0.0009, 0.0059, 0.5778], ["Si", 0.1672, 0.3349, 0.5743], ["Si", 0.3355, 0.6688, 0.5738], ["Si", 0.3271, 0.1634, 0.5769], ["Si", 0.4986, 0.5039, 0.5763], ["Si", 0.666, 0.8312, 0.5743], ["Si", 0.4968, 0.9989, 0.5736], ["Si", 0.6652, 0.3281, 0.5732], ["Si", 0.8319, 0.6624, 0.575], ["Si", 0.8248, 0.1594, 0.5756], ["C", 0.1671, 0.6665, 0.5614], ["C", 0.33, 0.9993, 0.5621], ["C", 0.166, 0.1671, 0.562], ["C", 0.3339, 0.5014, 0.5614], ["C", 0.501, 0.8344, 0.5611], ["C", 0.4971, 0.3329, 0.5642], ["C", 0.667, 0.6647, 0.562], ["C", 0.8331, 0.9981, 0.5625], ["C", 0.6634, 0.1633, 0.5606], ["C", 0.8322, 0.4976, 0.5609], ["C", 0.9998, 0.8341, 0.5645], ["C", 0.9957, 0.3285, 0.5623], ["Si", 0.167, 0.667, 0.522], ["Si", 0.3322, 0.9999, 0.5225], ["Si", 0.1664, 0.1663, 0.5226], ["Si", 0.3338, 0.5002, 0.5221], ["Si", 0.5003, 0.8337, 0.5219], ["Si", 0.4987, 0.3332, 0.523], ["Si", 0.6666, 0.666, 0.5223], ["Si", 0.8337, 0.9998, 0.5227], ["Si", 0.6663, 0.1657, 0.5217], ["Si", 0.833, 0.4996, 0.5218], ["Si", 0.0001, 0.834, 0.5233], ["Si", 0.9987, 0.3316, 0.5224], ["C", 0.1667, 0.5, 0.5091], ["C", 0.3333, 0.8333, 0.5091], ["C", 0.1667, 1.0, 0.5091], ["C", 0.3333, 0.3333, 0.5091], ["C", 0.5, 0.6667, 0.5091], ["C", 0.5, 0.1667, 0.5091], ["C", 0.6667, 0.5, 0.5091], ["C", 0.8333, 0.8333, 0.5091], ["C", 0.6667, 1.0, 0.5091], ["C", 0.8333, 0.3333, 0.5091], ["C", 0.0, 0.6667, 0.5091], ["C", 0.0, 0.1667, 0.5091], ["Si", 0.1667, 0.5, 0.4694], ["Si", 0.3333, 0.8333, 0.4694], ["Si", 0.1667, 1.0, 0.4694], ["Si", 0.3333, 0.3333, 0.4694], ["Si", 0.5, 0.6667, 0.4694], ["Si", 0.5, 0.1667, 0.4694], ["Si", 0.6667, 0.5, 0.4694], ["Si", 0.8333, 0.8333, 0.4694], ["Si", 0.6667, 1.0, 0.4694], ["Si", 0.8333, 0.3333, 0.4694], ["Si", 0.0, 0.6667, 0.4694], ["Si", 0.0, 0.1667, 0.4694], ["C", 0.1667, 0.6667, 0.4561], ["C", 0.3333, 0.0, 0.4561], ["C", 0.1667, 0.1667, 0.4561], ["C", 0.3333, 0.5, 0.4561], ["C", 0.5, 0.8333, 0.4561], ["C", 0.5, 0.3333, 0.4561], ["C", 0.6667, 0.6667, 0.4561], ["C", 0.8333, 0.0, 0.4561], ["C", 0.6667, 0.1667, 0.4561], ["C", 0.8333, 0.5, 0.4561], ["C", 0.0, 0.8333, 0.4561], ["C", 0.0, 0.3333, 0.4561], ["Si", 0.1667, 0.6667, 0.4165], ["Si", 0.3333, 0.0, 0.4165], ["Si", 0.1667, 0.1667, 0.4165], ["Si", 0.3333, 0.5, 0.4165], ["Si", 0.5, 0.8333, 0.4165], ["Si", 0.5, 0.3333, 0.4165], ["Si", 0.6667, 0.6667, 0.4165], ["Si", 0.8333, 0.0, 0.4165], ["Si", 0.6667, 0.1667, 0.4165], ["Si", 0.8333, 0.5, 0.4165], ["Si", 0.0, 0.8333, 0.4165], ["Si", 0.0, 0.3333, 0.4165], ["C", 1.0, 0.5, 0.4034], ["C", 0.1667, 0.8333, 0.4034], ["C", 0.0, 0.0, 0.4034], ["C", 0.1667, 0.3333, 0.4034], ["C", 0.3333, 0.6667, 0.4034], ["C", 0.3333, 0.1667, 0.4034], ["C", 0.5, 0.5, 0.4034], ["C", 0.6667, 0.8333, 0.4034], ["C", 0.5, 1.0, 0.4034], ["C", 0.6667, 0.3333, 0.4034], ["C", 0.8333, 0.6667, 0.4034], ["C", 0.8333, 0.1667, 0.4034], ["Si", 1.0, 0.5, 0.3637], ["Si", 0.1667, 0.8333, 0.3637], ["Si", 0.0, 0.0, 0.3637], ["Si", 0.1667, 0.3333, 0.3637], ["Si", 0.3333, 0.6667, 0.3637], ["Si", 0.3333, 0.1667, 0.3637], ["Si", 0.5, 0.5, 0.3637], ["Si", 0.6667, 0.8333, 0.3637], ["Si", 0.5, 1.0, 0.3637], ["Si", 0.6667, 0.3333, 0.3637], ["Si", 0.8333, 0.6667, 0.3637], ["Si", 0.8333, 0.1667, 0.3637], ["C", 0.1667, 0.6667, 0.3505], ["C", 0.3333, 0.0, 0.3505], ["C", 0.1667, 0.1667, 0.3505], ["C", 0.3333, 0.5, 0.3505], ["C", 0.5, 0.8333, 0.3505], ["C", 0.5, 0.3333, 0.3505], ["C", 0.6667, 0.6667, 0.3505], ["C", 0.8333, 0.0, 0.3505], ["C", 0.6667, 0.1667, 0.3505], ["C", 0.8333, 0.5, 0.3505], ["C", 0.0, 0.8333, 0.3505], ["C", 0.0, 0.3333, 0.3505], ["H", 0.1667, 0.6667, 0.328], ["H", 0.3333, 0.0, 0.328], ["H", 0.1667, 0.1667, 0.328], ["H", 0.3333, 0.5, 0.328], ["H", 0.5, 0.8333, 0.328], ["H", 0.5, 0.3333, 0.328], ["H", 0.6667, 0.6667, 0.328], ["H", 0.8333, 0.0, 0.328], ["H", 0.6667, 0.1667, 0.328], ["H", 0.8333, 0.5, 0.328], ["H", 0.0, 0.8333, 0.328], ["H", 0.0, 0.3333, 0.328], ["Si", 0.0031, 0.506, 0.9981], ["Si", 0.1684, 0.8339, 0.0012], ["Si", 0.9999, 0.0023, 0.9993], ["Si", 0.1699, 0.3322, 0.9984], ["Si", 0.3371, 0.6687, 0.0012], ["Si", 0.3318, 0.1639, 0.0003], ["Si", 0.5018, 0.5023, 0.0005], ["Si", 0.6686, 0.8334, 0.0006], ["Si", 0.4994, 0.0005, 0.0007], ["Si", 0.667, 0.3333, 0.0018], ["Si", 0.8351, 0.6675, 0.0005], ["Si", 0.8293, 0.1656, 0.9986], ["C", 0.1691, 0.6669, 0.0134], ["C", 0.3339, 0.0, 0.0138], ["C", 0.1662, 0.1662, 0.0133], ["C", 0.3337, 0.4993, 0.0129], ["C", 0.5029, 0.8355, 0.0136], ["C", 0.4994, 0.3338, 0.0129], ["C", 0.6684, 0.6673, 0.0136], ["C", 0.8338, 0.0019, 0.0127], ["C", 0.667, 0.1673, 0.0137], ["C", 0.8351, 0.5008, 0.0132], ["C", 0.0004, 0.8355, 0.0128], ["C", 0.0007, 0.3346, 0.0102], ["Si", 0.1669, 0.6662, 0.0528], ["Si", 0.3333, 0.9999, 0.0531], ["Si", 0.1662, 0.1663, 0.0527], ["Si", 0.333, 0.4993, 0.0527], ["Si", 0.5006, 0.8339, 0.053], ["Si", 0.4995, 0.3334, 0.0528], ["Si", 0.667, 0.6667, 0.053], ["Si", 0.8335, 0.0006, 0.0525], ["Si", 0.667, 0.1666, 0.053], ["Si", 0.834, 0.5001, 0.0528], ["Si", 0.9998, 0.834, 0.0527], ["Si", 1.0, 0.3335, 0.0516], ["C", 0.1667, 0.5, 0.0659], ["C", 0.3333, 0.8333, 0.0659], ["C", 0.1667, 1.0, 0.0659], ["C", 0.3333, 0.3333, 0.0659], ["C", 0.5, 0.6667, 0.0659], ["C", 0.5, 0.1667, 0.0659], ["C", 0.6667, 0.5, 0.0659], ["C", 0.8333, 0.8333, 0.0659], ["C", 0.6667, 1.0, 0.0659], ["C", 0.8333, 0.3333, 0.0659], ["C", 0.0, 0.6667, 0.0659], ["C", 0.0, 0.1667, 0.0659], ["Si", 0.1667, 0.5, 0.1057], ["Si", 0.3333, 0.8333, 0.1057], ["Si", 0.1667, 1.0, 0.1057], ["Si", 0.3333, 0.3333, 0.1057], ["Si", 0.5, 0.6667, 0.1057], ["Si", 0.5, 0.1667, 0.1057], ["Si", 0.6667, 0.5, 0.1057], ["Si", 0.8333, 0.8333, 0.1057], ["Si", 0.6667, 1.0, 0.1057], ["Si", 0.8333, 0.3333, 0.1057], ["Si", 0.0, 0.6667, 0.1057], ["Si", 0.0, 0.1667, 0.1057], ["C", 0.1667, 0.6667, 0.1189], ["C", 0.3333, 0.0, 0.1189], ["C", 0.1667, 0.1667, 0.1189], ["C", 0.3333, 0.5, 0.1189], ["C", 0.5, 0.8333, 0.1189], ["C", 0.5, 0.3333, 0.1189], ["C", 0.6667, 0.6667, 0.1189], ["C", 0.8333, 0.0, 0.1189], ["C", 0.6667, 0.1667, 0.1189], ["C", 0.8333, 0.5, 0.1189], ["C", 0.0, 0.8333, 0.1189], ["C", 0.0, 0.3333, 0.1189], ["Si", 0.1667, 0.6667, 0.1585], ["Si", 0.3333, 0.0, 0.1585], ["Si", 0.1667, 0.1667, 0.1585], ["Si", 0.3333, 0.5, 0.1585], ["Si", 0.5, 0.8333, 0.1585], ["Si", 0.5, 0.3333, 0.1585], ["Si", 0.6667, 0.6667, 0.1585], ["Si", 0.8333, 0.0, 0.1585], ["Si", 0.6667, 0.1667, 0.1585], ["Si", 0.8333, 0.5, 0.1585], ["Si", 0.0, 0.8333, 0.1585], ["Si", 0.0, 0.3333, 0.1585], ["C", 1.0, 0.5, 0.1716], ["C", 0.1667, 0.8333, 0.1716], ["C", 0.0, 0.0, 0.1716], ["C", 0.1667, 0.3333, 0.1716], ["C", 0.3333, 0.6667, 0.1716], ["C", 0.3333, 0.1667, 0.1716], ["C", 0.5, 0.5, 0.1716], ["C", 0.6667, 0.8333, 0.1716], ["C", 0.5, 1.0, 0.1716], ["C", 0.6667, 0.3333, 0.1716], ["C", 0.8333, 0.6667, 0.1716], ["C", 0.8333, 0.1667, 0.1716], ["Si", 1.0, 0.5, 0.2113], ["Si", 0.1667, 0.8333, 0.2113], ["Si", 0.0, 0.0, 0.2113], ["Si", 0.1667, 0.3333, 0.2113], ["Si", 0.3333, 0.6667, 0.2113], ["Si", 0.3333, 0.1667, 0.2113], ["Si", 0.5, 0.5, 0.2113], ["Si", 0.6667, 0.8333, 0.2113], ["Si", 0.5, 1.0, 0.2113], ["Si", 0.6667, 0.3333, 0.2113], ["Si", 0.8333, 0.6667, 0.2113], ["Si", 0.8333, 0.1667, 0.2113], ["C", 0.1667, 0.6667, 0.2246], ["C", 0.3333, 0.0, 0.2246], ["C", 0.1667, 0.1667, 0.2246], ["C", 0.3333, 0.5, 0.2246], ["C", 0.5, 0.8333, 0.2246], ["C", 0.5, 0.3333, 0.2246], ["C", 0.6667, 0.6667, 0.2246], ["C", 0.8333, 0.0, 0.2246], ["C", 0.6667, 0.1667, 0.2246], ["C", 0.8333, 0.5, 0.2246], ["C", 0.0, 0.8333, 0.2246], ["C", 0.0, 0.3333, 0.2246], ["H", 0.1667, 0.6667, 0.247], ["H", 0.3333, 0.0, 0.247], ["H", 0.1667, 0.1667, 0.247], ["H", 0.3333, 0.5, 0.247], ["H", 0.5, 0.8333, 0.247], ["H", 0.5, 0.3333, 0.247], ["H", 0.6667, 0.6667, 0.247], ["H", 0.8333, 0.0, 0.247], ["H", 0.6667, 0.1667, 0.247], ["H", 0.8333, 0.5, 0.247], ["H", 0.0, 0.8333, 0.247], ["H", 0.0, 0.3333, 0.247], ["O", 0.1847, 0.3218, 0.9643], ["O", 0.3912, 0.8134, 0.8766], ["O", 0.6801, 0.3176, 0.6076], ["O", 0.2132, 0.8041, 0.664], ["Zr", 0.683, 0.5018, 0.9401], ["O", 0.498, 0.5308, 0.6108], ["O", 0.1127, 0.5162, 0.6965], ["O", 0.681, 0.4505, 0.6569], ["Nb", 0.0467, 0.6993, 0.9379], ["Zr", 0.1383, 0.2079, 0.6387], ["Zr", 0.6968, 0.7326, 0.8803], ["O", 0.3696, 0.1858, 0.7213], ["O", 0.4189, 0.6483, 0.7721], ["Nb", 0.8091, 0.5576, 0.7764], ["Nb", 0.8151, 0.4756, 0.63], ["O", 0.6911, 0.908, 0.8623], ["O", 0.8911, 0.2284, 0.7168], ["O", 0.5911, 0.8992, 0.652], ["O", 0.9282, 0.3901, 0.8941], ["O", 0.2273, 0.7458, 0.798], ["O", 0.9734, 0.5394, 0.656], ["O", 0.6728, 0.8275, 0.9659], ["O", 0.9332, 0.6758, 0.8042], ["O", 0.1823, 0.0711, 0.6674], ["Nb", 0.2595, 0.4446, 0.688], ["O", 0.1781, 0.3768, 0.8776], ["O", 0.8647, 0.591, 0.9156], ["O", 0.9295, 0.6203, 0.7459], ["O", 0.0024, 0.5069, 0.6075], ["O", 0.1648, 0.8264, 0.9674], ["O", 0.6641, 0.3308, 0.9668], ["O", 0.5836, 0.3744, 0.8636], ["Nb", 0.5885, 0.9781, 0.8809], ["O", 0.1757, 0.3451, 0.6082], ["O", 0.603, 0.1336, 0.8627], ["O", 0.1567, 0.4067, 0.7558], ["O", 0.7894, 0.1334, 0.6093], ["O", 0.5171, 0.5179, 0.9655], ["O", 0.4812, 0.6099, 0.8626], ["Nb", 0.2286, 0.6074, 0.7708], ["O", 0.6237, 0.5238, 0.7213], ["O", 0.0576, 0.481, 0.7975], ["Nb", 0.016, 0.2209, 0.7456], ["Nb", 0.4638, 0.2159, 0.8855], ["O", 0.7459, 0.1034, 0.9096], ["O", 0.1596, 0.6815, 0.9116], ["O", 0.6489, 0.3276, 0.9132], ["O", 0.4891, 0.002, 0.608], ["O", 0.7577, 0.3704, 0.7887], ["O", 0.344, 0.6797, 0.6082], ["O", 0.836, 0.6607, 0.9658], ["O", 0.6689, 0.8086, 0.734], ["O", 0.3226, 0.1559, 0.9663], ["O", 0.3233, 0.3629, 0.6618], ["Nb", 0.485, 0.6665, 0.9395], ["O", 0.9047, 0.4706, 0.8408], ["O", 0.3535, 0.2586, 0.9108], ["O", 0.6551, 0.592, 0.7745], ["Nb", 0.1927, 0.0868, 0.7118], ["O", 0.0126, 0.0347, 0.6117], ["Nb", 0.312, 0.5876, 0.8742], ["Zr", 0.8829, 0.3061, 0.81], ["O", 0.8026, 0.1497, 0.9639], ["O", 0.0076, 0.535, 0.9641], ["O", 0.3986, 0.556, 0.7147], ["O", 0.9112, 0.2125, 0.8473], ["O", 0.4599, 0.0463, 0.9094], ["O", 0.3089, 0.0703, 0.8667], ["Zr", 0.29, 0.9982, 0.6428], ["O", 0.6532, 0.8142, 0.6083], ["O", 0.8409, 0.8623, 0.9083], ["O", 0.2075, 0.688, 0.7397], ["O", 0.1594, 0.2676, 0.7091], ["O", 0.0532, 0.3072, 0.6624], ["Zr", 0.82, 0.9816, 0.9354], ["O", 0.6223, 0.6577, 0.6649], ["O", 0.8043, 0.6526, 0.8635], ["O", 0.3331, 0.6143, 0.6574], ["Nb", 0.5512, 0.6356, 0.7444], ["O", 0.0115, 0.1522, 0.915], ["Zr", 0.1788, 0.6503, 0.6373], ["O", 0.5998, 0.5951, 0.9156], ["Nb", 0.9164, 0.3534, 0.6863], ["O", 0.3351, 0.5734, 0.9154], ["O", 0.2037, 0.5885, 0.8445], ["O", 0.9026, 0.7313, 0.6908], ["Nb", 0.6338, 0.0741, 0.638], ["O", 0.113, 0.7771, 0.8557], ["Nb", 0.5196, 0.6838, 0.636], ["Zr", 0.0585, 0.6847, 0.7098], ["O", 0.9953, 0.0134, 0.9643], ["O", 0.0635, 0.0758, 0.7448], ["Nb", 0.7218, 0.5792, 0.6882], ["O", 0.8253, 0.6326, 0.6097], ["O", 0.1553, 0.8954, 0.7161], ["O", 0.3069, 0.148, 0.6115], ["O", 0.4872, 0.0958, 0.657], ["Nb", 0.981, 0.2614, 0.8838], ["Zr", 0.7968, 0.4721, 0.8756], ["Zr", 0.6326, 0.1573, 0.9398], ["O", 0.3612, 0.6749, 0.9671], ["Nb", 0.0808, 0.6566, 0.8255], ["O", 0.1161, 0.8951, 0.9191], ["Zr", 0.2383, 0.8828, 0.8891], ["Zr", 0.1885, 0.1734, 0.9393], ["O", 0.5036, 0.0101, 0.9666], ["O", 0.5819, 0.8391, 0.9178], ["O", 0.8397, 0.4648, 0.7011], ["O", 0.9068, 0.1915, 0.7789], ["O", 0.1813, 0.8235, 0.6108], ["O", 0.778, 0.2567, 0.6574]]}, "definitions": "The barrier for holes is the channel's valence edge less the insulator's, and that for electrons is the insulator's conduction edge less the channel's. By our own rule, the glass's valence edge passes over one filled level for every 20 anions, which in oxides usually puts it 0.2 to 0.7 eV under the highest, and with nitrogen can put it further. Its conduction edge passes over up to as many empty levels that are spread over fewer than ten atoms.", "run_times": ["r²SCAN and HSE06 on the channel's crystal (8 atoms): 8 s on 16 vCPUs (Intel Xeon).", "melt, quench and vibrations of the glass with PET-MAD, 6 runs (99 atoms): 1,714 to 1,851 s each on 4 vCPUs (AMD EPYC).", "r²SCAN relaxation of the glass in the DFT code, 6 runs (99 atoms): 218 to 491 s each on 16 vCPUs (Intel Xeon).", "levels of the glass in the DFT code, once with HSE06 and twice with dielectric-dependent PBE0, 6 runs (99 atoms): 232 to 501 s each on 16 vCPUs (AMD EPYC, Intel Xeon).", "melt and quench of the insulator on the channel with PET-MAD, 10 runs (279 atoms): 775 to 1,324 s each on 16 vCPUs (AMD EPYC, Intel Xeon).", "r²SCAN relaxation of the stack in the DFT code, 10 runs (375 atoms): 200 to 402 s each on 16 vCPUs (AMD EPYC, Intel Xeon)."]}